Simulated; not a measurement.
{"formula": "C14H18BrF2NO3", "space_group": "P2_1", "property": "refractive index and optical absorption", "method": {"name": "r²SCAN+rVV10 by independent particles, moved to HSE06's gap, without excitons, local fields, phonons or spin–orbit coupling", "program": "dft", "known_error": "In our tests on three crystals of molecules or rare-gas atoms the refractive index was 6 to 9% too high, partly because their relaxed cells are denser than the measured ones."}, "notes": ["Local fields, which are strong in a molecule or a molecular ion, would lower the index most along its bonds, and can halve the birefringence, though they hardly changed a carbonate's.", "The onsets rest on HSE06's gap, which is too narrow in such crystals, and leave out excitons, which lower a real edge and so take back much of that error, or reverse it. In our two tests, that gap lay 0.3 and 0.4 eV above the measured edge of absorption.", "Coordinates of k are in the reciprocal axes of the conventional cell.", "The remaining notes are on the crystal's structure and ground state.", "In a crystal of molecules, the gap in r²SCAN+rVV10 was typically 35 to 45% narrower than by G₀W₀ in our tests."], "structure": {"cell": {"a": 5.047, "b": 9.771, "c": 15.426, "beta": 95.67}, "sites": [["C", "2a", 0.0184, 0, 0.1106], ["C", "2a", 0.0259, 0.3605, 0.8848], ["C", "2a", 0.0254, 0.3563, 0.4284], ["C", "2a", 0.1287, 0.8484, 0.492], ["C", "2a", 0.1317, 0.8913, 0.7249], ["C", "2a", 0.0954, 0.5901, 0.835], ["C", "2a", 0.1833, 0.3062, 0.8238], ["C", "2a", 0.1782, 0.2244, 0.4172], ["C", "2a", 0.1994, 0.4839, 0.4338], ["C", "2a", 0.2589, 0.5386, 0.7752], ["C", "2a", 0.3011, 0.3986, 0.77], ["C", "2a", 0.3592, 0.9514, 0.8673], ["C", "2a", 0.4141, 0.104, 0.8699], ["C", "2a", 0.4366, 0.3755, 0.0716], ["H", "2a", 0.0092, 0.334, 0.5664], ["H", "2a", 0.0395, 0.1391, 0.4056], ["H", "2a", 0.0538, 0.6985, 0.839], ["H", "2a", 0.0725, 0.5742, 0.4249], ["H", "2a", 0.1596, 0.9349, 0.8869], ["H", "2a", 0.2398, 0.9427, 0.485], ["H", "2a", 0.2685, 0.7632, 0.498], ["H", "2a", 0.236, 0.3937, 0.0898], ["H", "2a", 0.3018, 0.2314, 0.3633], ["H", "2a", 0.306, 0.2032, 0.477], ["H", "2a", 0.3076, 0.4892, 0.4987], ["H", "2a", 0.3425, 0.4847, 0.3856], ["H", "2a", 0.3524, 0.608, 0.7327], ["H", "2a", 0.4186, 0.1432, 0.9364], ["H", "2a", 0.3959, 0.6262, 0.156], ["H", "2a", 0.4472, 0.4093, 0.0047], ["H", "2a", 0.4743, 0.2656, 0.0752], ["H", "2a", 0.5352, 0.9012, 0.7525], ["O", "2a", 0.0931, 0.3962, 0.2516], ["O", "2a", 0.1895, 0.8698, 0.6427], ["O", "2a", 0.2006, 0.1689, 0.8156], ["N", "2a", 0.3583, 0.9008, 0.7788], ["Br", "2a", 0.4807, 0.8282, 0.3126], ["F", "2a", 0.0837, 0.7767, 0.0602], ["F", "2a", 0.1744, 0.0457, 0.0511]], "relaxed_in": "r²SCAN+rVV10", "starting_structure": "a measured one from the Crystallography Open Database"}, "values": {"refractive_index_at_long_wavelengths": 1.63, "electronic_permittivity": 2.65, "refractive_index_at_589_nm": 1.65, "refractive_index_at_589_nm_by_polarisation": {"at 44° from a": 1.56, "along b": 1.67, "at 38° from c": 1.73}, "birefringence_at_long_wavelengths": 0.158, "birefringence_at_589_nm": 0.175, "abbe_number": 36, "onset_of_direct_absorption_at_1_per_μm_eV": 5.41, "onset_above_band_gap_eV": 0.11, "onset_of_direct_absorption_at_10_per_μm_eV": 5.5, "direct_absorption_at_589_nm_per_μm": 0, "efficiency_of_an_ideal_solar_cell_0.5_μm_thick_by_direct_absorption_percent": 0.0}, "ground_state": {"method": "r²SCAN+rVV10", "program": "dft", "energy_above_hull_meV_per_atom": 236, "magnetic_order": "none"}, "notes_on_the_results": {"notes": ["Every transition is moved up by 0.93 eV, which makes the least direct gap 5.39 eV, as in HSE06. The band gap in HSE06 is 5.30 eV, and without phonons nothing is absorbed between the two.", "The transition across r²SCAN+rVV10's least direct gap, at the zone-boundary point k = (0, 0, 0.5), is weak: its Kane energy 2|p|²/m is 0.23 eV, as a mean over polarisations. That is summed over the 2 transitions within about 0.03 eV of the lowest. The first transition at that point whose mean Kane energy is 1 eV or more lies 0.24 eV higher.", "Some polarisation reaches 1 per μm at 5.39 eV, and at 5.59 eV all of them do, a spread of 0.19 eV. The first polarisation lies at 27° from c and the last at 44° from a, 79° apart.", "Up to 12 eV, the mean ε₂, smoothed by 0.1 eV, has peaks of 3.9 at 5.9 eV, 0.88 at 7.4 eV and 2.1 at 9.6 eV."]}, "run_times": {"this_property": ["HSE06 single point with band energies (78 atoms, 6 k-points, bands at 6 k-points): 37 s on 16 vCPUs (AMD EPYC).", "r²SCAN+rVV10 single point with independent-particle optics (78 atoms, 30 k-points, 303 bands, k·p interpolation between the k-points): 2.9 min on 16 vCPUs (Intel Xeon).", "r²SCAN+rVV10 single point with independent-particle optics (78 atoms, 30 k-points, 1 k-point for the optics, 117 empty bands): 95 s on 16 vCPUs (Intel Xeon).", "Together these used 81 vCPU-minutes."]}}